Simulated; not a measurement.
{"formula": "C13H14FIN2", "space_group": "P-1", "property": "spin–orbit splittings at the band edges", "method": {"name": "r²SCAN with spin–orbit coupling", "program": "dft", "known_error": "In our tests on 11 semiconductors with no atom heavier than tellurium, r²SCAN's split-off energies were typically 5% under the measured ones (in Carrier and Wei, arXiv:cond-mat/0403409), while its gaps are usually too narrow, and its spin splittings have had only one test against measurement (Sakano et al., arXiv:1205.3005)."}, "notes": ["The bands, and so the gap, were made self-consistent with spin–orbit coupling, with no atom moved.", "The crystal has an inversion, which with time reversal keeps every level twofold, so no band's spins are split.", "Coordinates of k are in the reciprocal axes of the conventional cell.", "The remaining notes are on the crystal's structure and ground state.", "In a crystal of molecules, the gap in r²SCAN+rVV10 was typically 35 to 45% narrower than by G₀W₀ in our tests."], "values": {"r²SCAN_gap_without_the_coupling_eV": 3.35, "r²SCAN_gap_with_the_coupling_eV": 3.35, "valence_top_at": "near k = (0.42, 0.25, 0.21)", "conduction_bottom_at": "near k = (−0.08, 0.17, 0.33)", "valence_spin_splitting_meV": 0, "valence_spin_splitting_coefficient_α_eV_Å": 0, "conduction_spin_splitting_meV": 0, "conduction_spin_splitting_coefficient_α_eV_Å": 0}, "structure": {"cell": {"a": 7.305, "b": 9.159, "c": 9.814, "alpha": 75.15, "beta": 85.22, "gamma": 79.27}, "sites": [["C", "2i", 0.0076, 0.1243, 0.3031], ["C", "2i", 0.0396, 0.1782, 0.9062], ["C", "2i", 0.0263, 0.696, 0.3802], ["C", "2i", 0.043, 0.603, 0.7888], ["C", "2i", 0.0811, 0.2559, 0.2285], ["C", "2i", 0.1392, 0.775, 0.1427], ["C", "2i", 0.1553, 0.2571, 0.666], ["C", "2i", 0.1885, 0.195, 0.8087], ["C", "2i", 0.1761, 0.7117, 0.2834], ["C", "2i", 0.1758, 0.8599, 0.6474], ["C", "2i", 0.2243, 0.6016, 0.736], ["C", "2i", 0.3333, 0.3857, 0.1094], ["C", "2i", 0.384, 0.1007, 0.2035], ["H", "2i", -0.0013, 0.4956, 0.8416], ["H", "2i", 0.0604, 0.1301, 1.0178], ["H", "2i", 0.0525, 0.6469, 0.491], ["H", "2i", 0.0917, 0.011, 0.3232], ["H", "2i", 0.2319, 0.9609, 0.5889], ["H", "2i", 0.2457, 0.4585, 0.0245], ["H", "2i", 0.3299, 0.1594, 0.845], ["H", "2i", 0.3183, 0.6762, 0.3174], ["H", "2i", 0.3198, 0.493, 0.7496], ["H", "2i", 0.3371, 0.0192, 0.1551], ["H", "2i", 0.3437, 0.4517, 0.1863], ["H", "2i", 0.3948, 0.0491, 0.3168], ["H", "2i", 0.4719, 0.3543, 0.065], ["H", "2i", 0.5221, 0.1185, 0.1602], ["N", "2i", 0.2588, 0.2469, 0.175], ["N", "2i", 0.294, 0.7263, 0.6659], ["I", "2i", 0.3823, 0.277, 0.5177], ["F", "2i", 0.2851, 0.7919, 0.0483]], "relaxed_in": "r²SCAN+rVV10", "starting_structure": "a measured one from the Crystallography Open Database"}, "ground_state": {"method": "r²SCAN+rVV10", "program": "dft", "energy_above_hull_meV_per_atom": 258, "magnetic_order": "none"}, "notes_on_the_results": {"notes": ["Without the coupling, neither edge is a threefold level that lies clear of the other bands, so no split-off energy is given."]}, "run_times": {"this_property": ["r²SCAN single point, 2 runs (62 atoms): 10 s (18 k-points) and 36 s (72 k-points) on 16 vCPUs (Intel Xeon).", "r²SCAN single point with band energies, 3 runs (62 atoms, 18 k-points): from 17 s (bands at 15 k-points) to 37 s (bands at 61 k-points) on 16 vCPUs (Intel Xeon), summing to 83 s.", "r²SCAN+SOC single point with band energies (62 atoms, 18 k-points, with a search for the band edges over many further k-points): 44 s on 16 vCPUs (Intel Xeon).", "Together these used 46 vCPU-minutes."]}}